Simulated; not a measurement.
{"formula": "Mg2NiSn2", "space_group": "C2/m", "property": "orbital make-up of the electronic states", "method": {"name": "r²SCAN, with Löwdin's projections of the states", "program": "our DFT code", "known_error": "In our tests on 61 crystals, our DFT code and VASP agreed within 0.05 eV on a centre and 1 point on a share nine times in ten, but another choice of orbitals often changes a share by 10 to 60% of itself, and typically moves a centre by 0.1 eV, or by 0.3 for an early metal's d and 0.7 for a metal's p."}, "notes": ["Our DFT code projects the states on free atoms' orbitals, made orthogonal by Löwdin's method, and our own script averages over energy, so counts and shares are approximate.", "A shell's centre is the mean energy of the middle 80% of its filled states, over all its element's atoms, and its marks are the means around their 10% and 90% points. Its count includes its share of the bonds, so a formally empty shell has one too.", "Energies are from the Fermi level, and states are counted down to −12 eV, or −17 for Sn 5s and Sn 5p. A shell may have gaps between its marks, so its centre is a mean and needn't be a level. Weight in a distant band can pull a mark far out, and the centre too.", "Densities of states are of both spins, and are converged to about 5%, except beside narrow peaks and in dips. Those at the Fermi level are averaged over about 0.1 eV, so beside a steep edge they take in its tail.", "The rest of the states lies in shells that aren't named, such as most elements' outer s, or in no orbital, as between the atoms. Most metals' empty p shells aren't projected on, so their neighbours' counts and shares take in part of that weight.", "These states are calculated without spin–orbit coupling, which would split Sn 5p.", "The remaining notes are on the crystal's structure and ground state.", "r²SCAN puts grey tin, the reference for Sn, about 0.1 eV per atom too far below white tin, the metal (against the real difference in Mehl et al., arXiv:2010.07168). So a metal's formation energy can be about 0.1 eV too high for each Sn atom, as our fit to measured intermetallics also finds, with a wide scatter. That changes its energy above the hull only where elemental Sn is a competing phase."], "structure": {"cell": {"a": 9.848, "b": 4.133, "c": 10.233, "beta": 98.2}, "sites": [["Mg", "4i", 0.0873, 0, 0.1846], ["Mg", "4i", 0.4043, 0, 0.3404], ["Ni", "4i", 0.1971, 0, 0.818], ["Sn", "4i", 0.3001, 0, 0.6018], ["Sn", "4i", 0.3622, 0, 0.0457]], "relaxed_in": "r²SCAN", "starting_structure": "a guess, made by putting other elements into a known structure and scaling its cell"}, "values": {"filled_shells": {"Ni 3d": {"electrons_per_atom": 9.0, "centre_eV": -1.9, "lower_mark_eV": -2.9, "upper_mark_eV": -1.0}, "Sn 5s": {"electrons_per_atom": 1.6, "centre_eV": -7.68, "lower_mark_eV": -10.1, "upper_mark_eV": -3.0}, "Sn 5p": {"electrons_per_atom": 3.4, "centre_eV": -3.12, "lower_mark_eV": -6.7, "upper_mark_eV": -0.7}}, "states_at_the_fermi_level_per_eV_per_atom": 0.31, "mean_states_per_eV_per_atom_in_ranges_from_the_fermi_level": {"−1.5 to 0 eV": 0.55, "−0.3 to 0 eV": 0.38, "0 to 0.3 eV": 0.23, "0 to 1.5 eV": 0.29}, "shares_at_the_fermi_level_percent": {"Sn 5p": 45, "Ni 3d": 26, "Sn 5s": 5, "the rest": 23}, "states_at_the_fermi_level_per_eV_per_atom_of_its_element": {"Ni 3d": 0.41, "Sn 5s": 0.04, "Sn 5p": 0.35}}, "ground_state": {"method": "r²SCAN", "program": "our DFT code", "energy_above_hull_meV_per_atom": 44, "magnetic_order": "none"}, "notes_on_the_results": {"notes": ["Within 1.5 eV of the Fermi level the density of states, per eV and atom and averaged over about 0.1 eV, is highest (1.04) at the lower end of that range. Within 1.5 eV of the Fermi level it is lowest (0.20) at +0.20 eV.", "The remaining notes are on the crystal's structure and ground state.", "The crystal's relaxation began in space group P-1 with 10 atoms in the primitive cell, and ended within 0.03 Å of the higher symmetry of space group C2/m."]}, "run_times": {"this_property": ["Our DFT code, r²SCAN single point with density of states (10 atoms, 252 k-points, 1,666-point k-mesh for the density of states): 43 s on 16 vCPUs (AMD EPYC)."]}}